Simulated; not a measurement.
{"compound": "Zn(C17H32N3)2", "formula": "C34H64N6Zn", "g_per_mol": 622.3, "ligands_with_charges_guessed_from_their_bond_lengths": {"C17H32N3": "CCN(CC)C(=NC1CCCCC1)[N-]C1CCCCC1, bound by 2 N"}, "crystal": "The start is a measured structure (at 238 K, Li et al., 2013, doi:10.1021/om400345f; COD 4081028). As it's used here, it's in P2_1/c and is made of molecules, with 4 C34H64N6Zn in a primitive cell.", "method": "Plane-wave PAW DFT in VASP 6.6.1, at 520 eV, without spin–orbit coupling. rev-vdW-DF2 relaxed the crystal, with its cell and in its starting symmetry unless a mode at Γ proved clearly unstable, and the free molecule. r²SCAN-D4, r²SCAN+rVV10 and, in all but the dearest crystals, PBE0-D4 are single points on those structures. The compound is taken to stay this crystal and to evaporate whole: melting, other crystal forms, the loss of a ligand and decomposition weren't calculated, so a value doesn't show that it can be sublimed. Each molecule is in a cube that keeps it over 9 Å from its images, with a dipole correction. The crystal's k-mesh is 2×2×1 for its energies, in a primitive cell of 9.9×10.5×33.6 Å, and repeats over at least 10.5 Å for its relaxation. PBE0's exact exchange is cut off at 7 Å in both phases. No larger or smaller molecule was tried in the vapour. Its vibrations weren't calculated, so it has no vapour pressure, and the crystal's stability is untested.", "known_errors": ["In a check against measurements, rev-vdW-DF2 met our marks for enthalpies and temperatures, but missed our mark for changes between like compounds. They're mostly halides, carbonyls, cyclopentadienyls and β-diketonates, with no amide or alkoxide. Some vibrations, single points and gases' shapes were redone after its first scores.", "On 69 measured crystals the enthalpy's mean error was 13% in rev-vdW-DF2, 13% in r²SCAN-D4, 19% in r²SCAN+rVV10 and 11% in PBE0-D4, with biases of +8%, +3%, +17% and +3%. Part of that is the measurements', as two of one compound differ by 13% on average, in the 39 that have several. In rev-vdW-DF2 the change between 92 like pairs was off by 14 kJ/mol (81% of its mean size), with the right sign in 40 of the 53 changes of 10 kJ/mol or more.", "On 29, the kelvins at which a measured pressure is reached were off by 8%, 12%, 8% and 12%, in that order of methods, and the pressures by a mean 1.0, 1.6, 1.0 and 1.7 powers of ten. For the 16 metal-organics, hypothetical packings included, log10 of the calculated pressure over the measured one averaged +1.2, +1.9, +0.1 and +2.4, and 9 M(acac)3's entropies of sublimation were 12 to 20% too high, which r²SCAN+rVV10's high enthalpies offset.", "Hypothetical packings were off by 24% in 25 enthalpies and 15% in 6 temperatures, in rev-vdW-DF2. The worst temperature, ZrBr4's, was off by -44%.", "A second DFT program, our DFT code, repeated 44 early crystals' static energies on the same structures. It differed by a mean 1.5% in r²SCAN+rVV10, but was always lower in rev-vdW-DF2: by 4 to 7% for compounds with carbon, and by up to 18% for halides.", "In small crystals, 680 eV (six tested) or finer grids (five) moved the static energies by 0.6% at most. Another 3 Å on the least vacuum and the mesh's least repeat (eleven) moved them by up to 0.3%, or 2% in SbI3. A larger cell for the vibrations moved six crystals' entropies by up to 1.6%, and their lowest optical modes by up to 7%, but in 39 whose first cell had forces of over 0.04 eV/Å it moved the entropy by up to 6%, and in 17 of those a low mode by 10 to 58%. ", "For a random 30 early molecules of over 35 atoms, a longer search of the gas's shapes, from another seed, gained at most 0.6 kJ/mol (0.3% of the static energy). "], "spin": {"net_unpaired_electrons": "0", "about": "No other spin of the crystal's own molecule was calculated."}, "sublimation": [{"change": "Zn(C17H32N3)2, crystal → Zn(C17H32N3)2, gas", "static_energy_kJ_per_mol": {"rev-vdW-DF2": 201.2, "r²SCAN-D4": 173.4, "r²SCAN+rVV10": 205.5, "PBE0-D4": 163.1, "range": "42.4 kJ/mol, 23% of their mean size"}, "enthalpy_at_298_K_kJ_per_mol_guessed_as_2RT_less": {"rev-vdW-DF2": 196.2, "r²SCAN-D4": 168.5, "r²SCAN+rVV10": 200.5, "PBE0-D4": 158.2, "range": "42.3 kJ/mol, 23% of their mean size"}}], "parts_of_the_first_static_energy_kJ_per_mol": {"parting_the_rigid_molecules_in_rev-vdW-DF2": 206.5, "their_relaxing_in_the_gas_in_rev-vdW-DF2": -5.4, "the_D4_term_of_r²SCAN-D4": 124.6, "the_D4_term_of_PBE0-D4": 192.9}, "in_rev-vdW-DF2": {"mean_bonds_Å": {"measured": {"Zn–N": 2.02}, "relaxed_crystal": {"Zn–N": 2.036}, "gas": {"Zn–N": 2.039}}, "crystal": {"density_g_per_cm3": 1.199, "short_contacts_between_molecules_Å": {"H···H": 2.11, "C···H": 2.71, "C···C": 3.54}, "space_group": "P2_1/c", "hall_symbol": "-P 2ybc", "cell_Å_and_degrees": [10.525, 9.88, 33.58, 90.0, 99.013, 90.0], "fractional_sites": "Zn 0.7963 0.6918 0.1173; N 0.0532 0.4169 0.1205; N 0.5655 0.9881 0.1230; N 0.9849 0.6423 0.1337; N 0.8359 0.4986 0.1026; N 0.7026 0.8533 0.0879; N 0.6815 0.7908 0.1509; C 0.1075 0.2098 0.1623; C 0.2470 0.3719 0.0887; C 0.3297 0.9658 0.0993; C 0.5928 0.2141 0.1559; C 0.0219 0.2748 0.1263; C 0.1874 0.4530 0.1198; C 0.4601 0.0156 0.0902; C 0.5684 0.0626 0.1606; C 0.1166 0.7828 0.2540; C 0.6595 0.3620 0.9845; C 0.8849 0.8374 0.0028; C 0.5342 0.5483 0.2390; C 0.1247 0.6302 0.2467; C 0.1534 0.8629 0.2185; C 0.8056 0.3465 0.9957; C 0.5918 0.3368 0.0210; C 0.9468 0.8603 0.0467; C 0.7396 0.8170 0.9999; C 0.4598 0.5499 0.1961; C 0.5841 0.6897 0.2517; C 0.0405 0.5901 0.2070; C 0.0680 0.8237 0.1790; C 0.8591 0.4372 0.0316; C 0.6463 0.4272 0.0567; C 0.8825 0.9779 0.0657; C 0.6772 0.9380 0.0176; C 0.5418 0.6066 0.1662; C 0.6676 0.7456 0.2221; C 0.0732 0.6713 0.1708; C 0.7921 0.4096 0.0684; C 0.7351 0.9627 0.0620; C 0.5958 0.7481 0.1785; C 0.9604 0.5162 0.1191; C 0.6471 0.8788 0.1206; H 0.2089 0.2041 0.1579; H 0.0743 0.1057 0.1663; H 0.1032 0.2662 0.1903; H 0.2472 0.2623 0.0947; H 0.3476 0.4040 0.0892; H 0.1947 0.3889 0.0581; H 0.3312 0.8552 0.1041; H 0.2530 0.9892 0.0739; H 0.3033 0.0139 0.1265; H 0.6007 0.2648 0.1854; H 0.5140 0.2636 0.1356; H 0.6828 0.2314 0.1437; H 0.0270 0.2150 0.0988; H 0.9214 0.2717 0.1317; H 0.2458 0.4406 0.1499; H 0.1887 0.5612 0.1120; H 0.4822 0.9641 0.0631; H 0.4557 0.1251 0.0834; H 0.6465 0.0190 0.1825; H 0.4780 0.0483 0.1732; H 0.0165 0.8091 0.2574; H 0.1777 0.8122 0.2825; H 0.6372 0.4659 0.9732; H 0.6216 0.2928 0.9595; H 0.9295 0.7497 0.9901; H 0.9031 0.9264 0.9844; H 0.6169 0.4783 0.2403; H 0.4729 0.5086 0.2601; H 0.0957 0.5726 0.2721; H 0.2261 0.6022 0.2456; H 0.2553 0.8419 0.2159; H 0.1469 0.9727 0.2240; H 0.8541 0.3693 0.9696; H 0.8284 0.2395 0.0037; H 0.6040 0.2293 0.0302; H 0.4873 0.3534 0.0128; H 0.0508 0.8803 0.0486; H 0.9399 0.7667 0.0642; H 0.7207 0.7252 0.0169; H 0.6944 0.8004 0.9685; H 0.3725 0.6129 0.1955; H 0.4264 0.4467 0.1871; H 0.6392 0.6879 0.2825; H 0.5012 0.7581 0.2526; H 0.0497 0.4810 0.2011; H 0.9380 0.6086 0.2091; H 0.9666 0.8515 0.1803; H 0.0965 0.8784 0.1530; H 0.9639 0.4227 0.0399; H 0.8441 0.5450 0.0231; H 0.6266 0.5351 0.0489; H 0.5995 0.4057 0.0832; H 0.9236 0.9884 0.0979; H 0.9029 0.0733 0.0506; H 0.5725 0.9221 0.0149; H 0.6917 0.0301 0.9999; H 0.4861 0.6123 0.1354; H 0.6243 0.5383 0.1644; H 0.7032 0.8483 0.2309; H 0.7539 0.6810 0.2226; H 0.1743 0.6474 0.1677; H 0.8091 0.3014 0.0767; H 0.6966 0.0593 0.0720; H 0.5127 0.8182 0.1772"}, "gas": {"Zn(C17H32N3)2": {"search": "The learned potential OrbMol-v2 relaxed 40 shaken starts, with any groups turned, and no other isomer tried. DFT relaxed the shape that it has in the crystal's start, and the potential's lowest. The second ended lower, by 1.6 kJ/mol.", "ligand_atoms_at_bonding_distance": "Zn has 4 N", "dipole_D": 0.58, "structure_Å": "Zn 0.015 -0.031 -0.154; N -1.829 2.308 2.252; N 1.598 -2.605 -2.506; N -1.768 0.847 0.337; N 0.159 1.228 1.429; N 0.995 -0.341 -1.934; N 0.493 -1.972 -0.467; C -2.717 4.633 2.189; C -2.670 1.956 4.567; C 3.972 -1.976 -2.130; C 0.443 -4.106 -4.109; C -2.921 3.166 1.803; C -1.479 2.298 3.670; C 2.898 -2.379 -3.139; C 0.965 -3.907 -2.685; C -5.047 -1.903 -0.050; C 3.585 3.825 1.300; C 0.861 3.143 -3.088; C 1.293 -4.366 3.023; C -4.550 -1.576 1.362; C -5.018 -0.660 -0.946; C 2.199 4.478 1.309; C 3.618 2.597 2.215; C -0.375 2.297 -2.770; C 2.149 2.352 -2.840; C 2.443 -3.560 2.412; C 0.390 -4.948 1.932; C -3.155 -0.947 1.317; C -3.624 -0.026 -0.975; C 1.115 3.466 0.928; C 2.525 1.592 1.841; C -0.357 0.967 -3.531; C 2.157 1.047 -3.640; C 1.916 -2.468 1.475; C -0.131 -3.850 1.001; C -3.120 0.310 0.431; C 1.133 2.231 1.846; C 0.939 0.160 -3.306; C 1.012 -3.044 0.371; C -1.165 1.479 1.359; C 1.044 -1.655 -1.654; H -2.713 4.778 3.279; H -3.536 5.241 1.777; H -1.766 5.017 1.789; H -3.464 2.716 4.512; H -2.341 1.896 5.615; H -3.105 0.985 4.284; H 3.692 -1.042 -1.618; H 4.937 -1.813 -2.637; H 4.105 -2.760 -1.368; H -0.021 -5.100 -4.213; H 1.252 -4.033 -4.852; H -0.312 -3.341 -4.350; H -3.898 2.818 2.193; H -2.962 3.076 0.708; H -1.041 3.266 3.982; H -0.698 1.535 3.796; H 2.840 -1.631 -3.950; H 3.182 -3.329 -3.620; H 0.129 -3.970 -1.975; H 1.676 -4.718 -2.427; H -4.394 -2.681 -0.489; H -6.065 -2.327 -0.012; H 3.829 3.513 0.266; H 4.357 4.552 1.602; H 0.855 4.070 -2.488; H 0.830 3.456 -4.150; H 0.692 -3.702 3.673; H 1.686 -5.170 3.668; H -4.540 -2.484 1.988; H -5.257 -0.871 1.841; H -5.748 0.079 -0.562; H -5.341 -0.916 -1.969; H 2.174 5.340 0.621; H 1.992 4.876 2.321; H 3.473 2.923 3.263; H 4.608 2.112 2.173; H -1.297 2.852 -3.016; H -0.424 2.103 -1.684; H 2.234 2.107 -1.766; H 3.032 2.961 -3.098; H 3.102 -4.244 1.843; H 3.066 -3.113 3.205; H -0.454 -5.498 2.382; H 0.966 -5.686 1.340; H -2.802 -0.690 2.332; H -2.431 -1.673 0.901; H -2.902 -0.729 -1.436; H -3.615 0.888 -1.594; H 0.115 3.932 0.955; H 1.277 3.120 -0.109; H 2.714 1.192 0.825; H 2.530 0.726 2.526; H -1.223 0.345 -3.243; H -0.450 1.169 -4.615; H 3.090 0.492 -3.448; H 2.136 1.280 -4.722; H 2.749 -1.913 1.008; H 1.327 -1.728 2.050; H -0.768 -4.274 0.205; H -0.768 -3.148 1.573; H -3.821 1.047 0.872; H 0.935 2.582 2.881; H 0.919 -0.700 -4.003; H 1.634 -3.737 -0.233"}}}, "run_times": ["r²SCAN single point on a molecule, to choose its spin, in VASP (105 atoms): 135 s on 32 vCPUs (AMD EPYC).", "rev-vdW-DF2 relaxation of a crystal and its cell in VASP (420 atoms): 8,274 s on 32 vCPUs (AMD EPYC).", "single points on a crystal, up to r²SCAN+rVV10, in VASP (420 atoms): 2,311 s on 32 vCPUs (AMD EPYC).", "single points on a crystal, up to PBE0, in VASP (420 atoms): 37,234 s on 32 vCPUs (Intel Xeon).", "rev-vdW-DF2 single point on a molecule in its crystal's shape, in VASP (105 atoms): 223 s on 32 vCPUs (Intel Xeon).", "a search of a molecule's shapes, with the learned potential OrbMol-v2 (105 atoms): 687 s on 8 vCPUs (AMD EPYC).", "rev-vdW-DF2 relaxation of a molecule in VASP, 2 runs (105 atoms): 1,569 to 3,579 s each on 32 vCPUs (AMD EPYC).", "single points on a molecule, up to r²SCAN+rVV10, in VASP (105 atoms): 1,057 s on 32 vCPUs (AMD EPYC).", "single points on a molecule, up to PBE0, in VASP (105 atoms): 914 s on 32 vCPUs (AMD EPYC)."]}